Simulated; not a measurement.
{"formula": "YAu2In2", "space_group": "Pmmn", "property": "plasma frequency and Fermi velocity", "method": {"name": "r²SCAN", "program": "The DFT code and BoltzTraP2 26.3.1", "known_error": "In our tests on 28 metals, its plasma frequencies missed the measured ones by 13% in the median and were mostly too high, most of all in the magnets Fe and FeSn, at 1.7 and 2.6 times the measured."}, "notes": ["BoltzTraP2 interpolated the bands from 403 irreducible k-points. The sums over the Fermi surface are at 300 K, without spin–orbit coupling. The plasma frequency is Drude's, unscreened. All electrons are taken to have one mean free path λ, which isn't calculated. Correlations that make electrons heavier are left out."], "structure": {"origin_choice": 2, "cell": {"a": 4.871, "b": 4.878, "c": 9.807}, "sites": [["Y", "2a", 0.25, 0.25, 0.1781], ["Au", "2b", 0.25, 0.75, 0.0166], ["Au", "2b", 0.25, 0.75, 0.653], ["In", "2a", 0.25, 0.25, 0.5117], ["In", "2a", 0.25, 0.25, 0.8301]], "relaxed_in": "r²SCAN", "starting_structure": "a calculated one from the Alexandria database"}, "values": {"plasma_frequency_eV": 4.33, "rms_fermi_velocity_1e5_m_per_s": 8.59, "resistivity_times_mean_free_path_1e-16_ohm_m2": 23.8, "lowest_plasma_frequency_eV": 2.27, "highest_plasma_frequency_eV": 5.26, "resistivity_times_mean_free_path_along_best_axis_1e-16_ohm_m2": 16.8, "resistivity_times_mean_free_path_along_worst_axis_1e-16_ohm_m2": 75.5}, "ground_state": {"method": "r²SCAN", "program": "dft", "energy_above_hull_meV_per_atom": 34, "magnetic_order": "none"}, "notes_on_the_results": {"notes": ["The plasma frequency is 5.26 eV along b, 4.85 along a and 2.27 along c, with a root mean square of 4.33. On their own k-mesh, these sums have 0.23 states per eV and atom at the Fermi level.", "The resistivity times λ is 16.8 × 10⁻¹⁶ Ω m² along b, 18.8 along a and 75.5 along c, with a harmonic mean of 23.8."]}, "run_times": {"this_property": ["r²SCAN single point with band energies, 5 runs (10 atoms, 180 k-points): from 11 s (bands at 64 k-points) to 22 s (bands at 320 k-points) on 16 vCPUs (AMD EPYC), summing to 79 s.", "BoltzTraP2, band interpolation and Boltzmann transport, 3 runs (10 atoms, 6 bands): from 5 s (64 irreducible k-points) to 7 s (165 irreducible k-points) on 4 vCPUs (AMD EPYC), summing to 18 s.", "Together these used 22 vCPU-minutes."]}}